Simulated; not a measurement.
{"formula": "SnO", "space_group": "Cmce", "property": "quasiparticle band gap", "method": {"name": "G₀W₀ from r²SCAN, without phonons or spin–orbit coupling, but for the values that name the coupling", "program": "dft", "known_error": "In our tests on 25 oxides such as SnO₂, CaO and LaAlO₃, G₀W₀ from r²SCAN missed 12 measured band gaps by 0.4 eV on average, either way, and lay 0.3 above 13 edges of absorption."}, "notes": ["For the gap with spin–orbit coupling, each band edge is moved as the coupling moves it in r²SCAN.", "The DFT code gives the quasiparticle levels, and our own scripts extrapolate them in plane waves and k-points and interpolate them onto a denser mesh of k-points.", "Coordinates of k are in the reciprocal axes of the conventional cell."], "caution": "The crystal's structure or ground state is in some doubt; see the notes after the results.", "values": {"band_gap_eV": 2.34, "gap_type": "indirect", "valence_top_at": "Γ", "conduction_bottom_at": "near k = (0.37, 0.37, 0)", "least_direct_gap_eV": 2.74, "least_direct_gap_at": "near k = (0.37, 0.38, 0.02)", "numerical_error_eV": 0.1, "quasiparticle_weight_at_valence_top": 0.76, "quasiparticle_weight_at_conduction_bottom": 0.8, "gap_between_the_same_states_in_r²SCAN_eV": 1.67, "gap_between_the_same_states_with_bare_exchange_eV": 7.7, "band_gap_with_spin_orbit_eV": 2.33, "least_direct_gap_with_spin_orbit_eV": 2.72}, "measured": ["Measured on SnO (P4/nmm): band gap 0.7 eV.", "Measured on SnO (P4/nmm): band gap 0.7 eV (indirect, optical absorption).", "Measured on SnO (P4/nmm): smallest direct gap 2.5 eV.", "Measured on SnO (P4/nmm): smallest direct gap 2.27 eV."], "structure": {"cell": {"a": 4.509, "b": 5.162, "c": 12.143}, "sites": [["Sn", "8f", 0, 0.1799, 0.1142], ["O", "8f", 0, 0.221, 0.9392]], "relaxed_in": "r²SCAN+rVV10", "starting_structure": "a calculated one from the Materials Project"}, "ground_state": {"method": "r²SCAN+rVV10", "program": "dft", "energy_above_hull_meV_per_atom": 191, "band_gap_eV": 1.64, "band_gap_with_spin_orbit_eV": 1.63, "magnetic_order": "none"}, "notes_on_the_results": {"notes": ["G₀W₀ starts from r²SCAN without rVV10, whose gap on this structure is 1.67 eV.", "On 36 k-points, with the screening and the empty bands cut off at 100 eV, G₀W₀'s gap is an unconverged 1.97 eV. Extrapolating the mesh, from 16 and 36 points, changes that by −0.04 eV. Extrapolating the basis, by runs with harder PAW files and cutoffs of up to 260 eV on a coarser mesh, and by a remainder that is fitted to higher cutoffs in small cells, changes it by +0.41 eV. An edge lies between the mesh's points, where the correction is interpolated. The numerical error is about ±0.10 eV, mostly from the basis.", "Spin–orbit coupling changes r²SCAN's gap by under 0.02 eV.", "The remaining notes are on the crystal's structure and ground state.", "The crystal's relaxation began in space group Cmc2_1 with 8 atoms in the primitive cell, and ended within 0.03 Å of the higher symmetry of space group Cmce.", "Another structure of this formula, a measured one (COD 1100021) in space group P4/nmm, lies 152 meV per atom below the crystal."]}, "run_times": {"this_property": ["G₀W₀@r²SCAN quasiparticle energies with their ground state, 5 runs (8 atoms): from 13 s (8 k-points, 361 bands, 100 eV screening cutoff) to 48 s (8 k-points, 736 bands, 165 eV screening cutoff) on 4 vCPUs (AMD EPYC), summing to 2.4 min.", "G₀W₀@r²SCAN quasiparticle energies with their ground state (8 atoms, 8 k-points, 1,401 bands, 260 eV screening cutoff): 42 s on 16 vCPUs (AMD EPYC).", "r²SCAN+rVV10 single point with band energies, 2 runs (8 atoms, 72 k-points): 9 s (bands at 2 k-points) and 10 s (bands at 12 k-points) on 4 vCPUs (AMD EPYC).", "r²SCAN single point, 2 runs (8 atoms): 7 s (256 k-points) and 11 s (72 k-points) on 4 vCPUs.", "r²SCAN single point with band energies, 4 runs (8 atoms, 72 k-points): from 5 s (bands at 17 k-points) to 28 s (bands at 53 k-points) on 4 vCPUs, summing to 63 s.", "r²SCAN+SOC single point with band energies (8 atoms, 72 k-points, with a search for the band edges over many further k-points): 12 s on 16 vCPUs (AMD EPYC).", "Together these used 30 vCPU-minutes."]}}